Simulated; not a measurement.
{"formula": "Pd3AuBi", "space_group": "P2_1/m", "property": "optical response and colour of a metal", "method": {"name": "r²SCAN", "program": "dft", "known_error": "In our tests on 21 metals, its reflectance near 633 nm missed the measured one by 4 percentage points in the median, but by 19 to 28 in copper, TiN and AuAl₂, and in an earlier test by 38 in VN."}, "notes": ["The spectrum is that of independent particles, without local fields or spin–orbit coupling. The free electrons' damping isn't calculated, but taken as 0.1 eV. The transitions between bands are smeared by 0.1 eV, and their lifetimes, which would smooth peaks and dips, are left out.", "A reflectance is a flat surface's at normal incidence, and the colour is that of its mirror reflection in daylight. They and ε are means over polarisations. The film is free-standing and has that mean ε, and the sunlight is AM1.5G. The sphere is far smaller than the wavelength, and a value for a range is a mean over photon energy.", "r²SCAN puts the filled d bands of Au too high, so any transitions from them begin too low, in a true metal by some tenths of an eV.", "The lowest plasmon is taken as the first energy at which ε₁ rises through zero with an ε₂ under 2, or under 5 if that zero is sharp."], "values": {"unscreened_plasma_energy_of_free_electrons_eV": 4.58, "least_unscreened_plasma_energy_over_polarisations_eV": 4.12, "polarisation_of_plasmon_and_onset": "in the direction in which the crystal conducts best", "lowest_plasmon_eV": null, "interband_onset_eV": null, "reflectance_percent": {"450 nm": 51, "550 nm": 59, "633 nm": 62, "650 nm": 62}, "permittivity_at_633_nm": {"ε1": -6.8, "ε2": 20}, "interband_ε2": {"0.5 eV": 75, "0.75 eV": 59, "1 eV": 45, "1.25 eV": 33, "1.5 eV": 25, "2 eV": 19, "3 eV": 12, "5 eV": 6.2}, "plasmonic_quality_−ε1/ε2_at_633_nm": 0.34, "colour_CIELAB": {"L*": 81, "a*": 0, "b*": 8, "C*": 8}, "sunlight_absorbed_by_an_opaque_piece_percent": 36, "daylight_through_a_10_nm_film_percent": 26, "width_of_hyperbolic_range_eV": 0.0, "absorption_of_a_small_sphere_in_water_um2_per_um3": {"400 to 700 nm": 18, "700 to 1350 nm": 4.5}, "mean_interband_ε2_from_800_to_2500_nm": 45}, "structure": {"cell": {"a": 5.166, "b": 4.661, "c": 7.63, "beta": 108.67}, "sites": [["Pd", "2e", 0.038, 0.25, 0.3971], ["Pd", "2e", 0.4302, 0.25, 0.2024], ["Pd", "2e", 0.8366, 0.25, 0.9954], ["Au", "2e", 0.6357, 0.25, 0.5881], ["Bi", "2e", 0.2313, 0.25, 0.804]], "relaxed_in": "r²SCAN", "starting_structure": "a calculated one from the Alexandria database"}, "ground_state": {"method": "r²SCAN", "program": "dft", "energy_above_hull_meV_per_atom": 23, "magnetic_order": "none"}, "notes_on_the_results": {"notes": ["The free electrons' plasma energy is 4.58 eV (5.2 along b, 4.3 at 23° from a and 4.1 at 42° from c). The plasmon is given for light polarised in the direction in which the crystal conducts best. That polarisation's ε₁ first rises through zero at 9.86 eV, but with an ε₂ of 2.8 that is too damped to count as a plasmon. With such a loss a zero counts only if its width is under a fifth of its energy, and this one's width is more than that energy. That polarisation has no plasmon up to 24 eV.", "For light polarised in the direction in which the crystal conducts best, the ε₂ of the transitions between bands is already over 1 at 0.3 eV, the lowest energy that is looked at, so no onset is given.", "At 633 nm, depending on the polarisation, the reflectance runs from 60 to 64%, a contrast of 4 points.", "The absorption of a small sphere of it in water has no strong, clear peak between 0.5 and 5 eV, but rises to 76 μm² per μm³ by 5 eV. The sphere's plasmon needs ε₁ near −3.5 and a small ε₂.", "The remaining notes are on the crystal's structure and ground state.", "The crystal's relaxation began in space group P-1 with 10 atoms in the primitive cell, and ended within 0.03 Å of the higher symmetry of space group P2_1/m."]}, "run_times": {"this_property": ["r²SCAN single point with independent-particle optics (10 atoms, 324 k-points, 174 bands, k·p interpolation between the k-points): 3.9 min on 4 vCPUs (AMD EPYC)."]}}